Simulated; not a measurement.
{"formula": "Ba3Ge4As6", "space_group": "P2_1/m", "property": "electric field gradients and quadrupole couplings", "method": {"name": "r²SCAN+rVV10", "program": "dft", "known_error": "In our tests on 74 crystals, 83 quadrupole couplings of various elements lay typically 10% from the measured ones, and within 25% four times in five, though small ones can be far off."}, "notes": ["The gradients are for atoms at rest. Vzz is the tensor's principal value of largest size. A coupling is the size of eQVzz/h, for the isotope's tabulated quadrupole moment Q (Stone, IAEA, INDC(NDS)-0833, 2021). A site's number counts its element's sites in the structure's order."], "caution": "Some of these results are doubtful; see the notes after them.", "values": {"sites": {"Ba1": {"Vzz_1e21_V_per_m2": 4.05, "asymmetry": 0.44, "isotope": "137Ba", "quadrupole_coupling_size_MHz": 23.1, "highest_NQR_line_MHz": 11.9}, "Ba2": {"Vzz_1e21_V_per_m2": 2.33, "asymmetry": 0.17, "isotope": "137Ba", "quadrupole_coupling_size_MHz": 13.3, "highest_NQR_line_MHz": 6.69}, "Ba3": {"Vzz_1e21_V_per_m2": -1.9, "asymmetry": 0.9, "isotope": "137Ba", "quadrupole_coupling_size_MHz": 10.9, "highest_NQR_line_MHz": 6.13}, "Ge1": {"Vzz_1e21_V_per_m2": 1.89, "asymmetry": 0.3, "isotope": "73Ge", "quadrupole_coupling_size_MHz": 8.96, "highest_NQR_line_MHz": 1.48}, "Ge2": {"Vzz_1e21_V_per_m2": 1.6, "asymmetry": 0.37, "isotope": "73Ge", "quadrupole_coupling_size_MHz": 7.58, "highest_NQR_line_MHz": 1.25}, "Ge3": {"Vzz_1e21_V_per_m2": -2.93, "asymmetry": 0.65, "isotope": "73Ge", "quadrupole_coupling_size_MHz": 13.9, "highest_NQR_line_MHz": 2.24}, "As1": {"Vzz_1e21_V_per_m2": -20.5, "asymmetry": 0.83, "Vzz_axis": "along b", "isotope": "75As", "quadrupole_coupling_size_MHz": 154, "highest_NQR_line_MHz": 85.6}, "As2": {"Vzz_1e21_V_per_m2": -23.4, "asymmetry": 0.67, "Vzz_axis": "along b", "isotope": "75As", "quadrupole_coupling_size_MHz": 176, "highest_NQR_line_MHz": 94.2}, "As3": {"Vzz_1e21_V_per_m2": -22.3, "asymmetry": 0.24, "Vzz_axis": "at 89° to its shortest bond (to Ge)", "isotope": "75As", "quadrupole_coupling_size_MHz": 168, "highest_NQR_line_MHz": 84.7}, "As4": {"Vzz_1e21_V_per_m2": -22.3, "asymmetry": 0.24, "Vzz_axis": "at 89° to its shortest bond (to Ge)", "isotope": "75As", "quadrupole_coupling_size_MHz": 167, "highest_NQR_line_MHz": 84.5}}}, "structure": {"cell": {"a": 7.963, "b": 7.505, "c": 12.033, "beta": 99.57}, "sites": [["Ba", "2e", 0.0043, 0.25, 0.0202], ["Ba", "2e", 0.4136, 0.25, 0.6506], ["Ba", "2e", 0.9064, 0.25, 0.6347], ["Ge", "2e", 0.3195, 0.25, 0.3003], ["Ge", "2e", 0.8308, 0.25, 0.302], ["Ge", "4f", 0.4768, 0.576, 0.9088], ["As", "2e", 0.1086, 0.25, 0.4263], ["As", "2e", 0.6032, 0.25, 0.421], ["As", "4f", 0.1958, 0.0137, 0.8174], ["As", "4f", 0.2868, 0.5136, 0.1814]], "relaxed_in": "r²SCAN+rVV10", "starting_structure": "a guess, made by putting other elements into another crystal's structure, and relaxing or resizing it with learned potentials"}, "ground_state": {"method": "r²SCAN+rVV10", "program": "dft", "energy_above_hull_meV_per_atom": 6, "magnetic_order": "none"}, "notes_on_the_results": {"notes": ["By Löwdin's projections, As2's p orbital along the axis of Vzz holds 1.55 electrons, and the two across it 1.11 each on average; As3's p orbital along the axis of Vzz holds 1.48 electrons, and the two across it 1.11 each on average; As4's p orbital along the axis of Vzz holds 1.48 electrons, and the two across it 1.11 each on average. These counts move charge from anions to cations, so they compare only between sites with like neighbours, and to about 0.03 electron. In our tests such counts followed large changes of a gradient, but not always those of about 10%.", "Where the asymmetry is near 1, Vzz's sign and axis say little.", "The remaining notes are on the crystal's structure and ground state.", "In r²SCAN+rVV10, a gap as narrow as this crystal's is often half the real one, or less."]}, "run_times": {"this_property": ["r²SCAN+rVV10 single point with electric field gradients (26 atoms, 60 k-points): 37 s on 16 vCPUs (Intel Xeon).", "r²SCAN+rVV10 single point (26 atoms, 60 k-points): 41 s on 16 vCPUs (Intel Xeon).", "Together these used 21 vCPU-minutes."]}}